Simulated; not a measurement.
{"formula": "Ba3ZnNb2O9", "space_group": "P-3m1", "property": "Seebeck coefficient against doping and temperature", "of": {"carriers": "electrons"}, "method": {"name": "Boltzmann equation at a constant relaxation time, on HSE06's bands with spin–orbit coupling, as our own script fitted them to its levels and r²SCAN's", "program": "The DFT code and BoltzTraP2 26.3.1"}, "notes": ["BoltzTraP2 interpolated the bands from 135 k-points that symmetry leaves distinct, and misses further points near the edges by about 6 meV.", "Each mass is that of one parabolic band with as many electrons and the same conductivity or Seebeck coefficient.", "The values without an axis are for grains of all orientations side by side.", "While one sign of carrier conducts, the coefficient depends on how the relaxation time changes with energy, and not on its length. The second set of values has scattering in proportion to the density of states, which in doped crystals missed measurements by more, nearly always falling short, and sometimes had the wrong sign.", "Doping only moves the Fermi level in the static crystal's bands, which is crude at 10²¹ per cm³. Phonon drag and polarons are left out, and whether the crystal can be so doped or so heated isn't calculated.", "The remaining notes are on the crystal's structure and ground state.", "In a wide-gap oxide of Ti, V, Nb, Ta, Mo or W, the gap in r²SCAN is typically 0 to 15% below the measured edge of absorption, by our tests."], "caution": "Some of these results are doubtful; see the notes after them.", "structure": {"cell": {"a": 5.789, "c": 7.11}, "sites": [["Ba", "1a", 0, 0, 0], ["Ba", "2d", "1/3", "2/3", 0.3352], ["Zn", "1b", 0, 0, 0.5], ["Nb", "2d", "1/3", "2/3", 0.8227], ["O", "3e", 0.5, 0, 0], ["O", "6i", 0.1722, 0.8278, 0.6757]], "relaxed_in": "r²SCAN", "starting_structure": "a calculated one from the Materials Project"}, "values": {"net_doping_per_cm3": [1e+18, 1e+19, 1e+20, 1e+21], "seebeck_coefficient_microvolt_per_K": {"300 K": [-508, -316, -162, -102], "600 K": [-684, -488, -304, -158], "900 K": [-766, -568, -374, -195]}, "seebeck_coefficient_with_scattering_by_density_of_states_microvolt_per_K": {"300 K": [-422, -229, -67, -32], "600 K": [-544, -347, -164, -66], "900 K": [-634, -436, -246, -109]}, "seebeck_coefficient_by_axis_microvolt_per_K": {"a": {"300 K": [-508, -314, -161, -102], "600 K": [-684, -488, -304, -161], "900 K": [-770, -572, -378, -200]}, "c": {"300 K": [-512, -319, -168, -101], "600 K": [-685, -488, -303, -148], "900 K": [-754, -556, -361, -176]}}, "conductivity_over_relaxation_time_1e18_per_ohm_m_s": {"300 K": [0.026, 0.26, 2.3, 20], "600 K": [0.022, 0.21, 2.1, 19], "900 K": [0.019, 0.19, 1.9, 18]}, "conductivity_over_relaxation_time_by_axis_1e18_per_ohm_m_s": {"a": {"300 K": [0.03, 0.3, 2.7, 23], "600 K": [0.025, 0.25, 2.4, 22], "900 K": [0.022, 0.22, 2.2, 21]}, "c": {"300 K": [0.018, 0.18, 1.6, 15], "600 K": [0.015, 0.15, 1.5, 14], "900 K": [0.013, 0.13, 1.3, 12]}}, "fermi_level_above_the_conduction_band_bottom_eV": {"300 K": [-0.08, -0.02, 0.06, 0.19], "600 K": [-0.25, -0.13, 0.0, 0.16], "900 K": [-0.45, -0.27, -0.09, 0.12]}, "conductivity_mass_in_electron_masses": {"300 K": [1.1, 1.1, 1.2, 1.4], "600 K": [1.3, 1.3, 1.3, 1.5], "900 K": [1.5, 1.5, 1.5, 1.6]}, "seebeck_mass_in_electron_masses": {"300 K": [1.1, 1.2, 1.5, 3.7], "600 K": [2.2, 2.2, 2.4, 3.3], "900 K": [2.8, 2.8, 2.8, 3.1]}, "highest_power_factor_over_relaxation_time_1e10_W_per_m_K2_s": {"300 K": 21, "600 K": 48, "900 K": 68}, "doping_at_that_power_factor_per_cm3": {"300 K": 1e+21, "600 K": 1e+21, "900 K": 1e+21}, "seebeck_coefficient_at_that_power_factor_microvolt_per_K": {"300 K": -102, "600 K": -158, "900 K": -195}, "gap_of_these_bands_eV": 4.33}, "ground_state": {"method": "r²SCAN", "program": "dft", "energy_above_hull_meV_per_atom": 0, "magnetic_order": "none"}, "notes_on_the_results": {"notes": ["The bands are r²SCAN's, corrected by a fit to HSE06's own levels at 48 k-points. Near the edges the fit misses a point that is left out of it by about 11 meV, on average.", "The bands have a gap of 4.33 eV, against a gap of 3.34 eV in r²SCAN with spin–orbit coupling.", "Within 0.3 eV of their bottom, the conduction bands have minima at Γ (one valley), at Γ (one valley, 0.16 eV higher) and at Γ (one valley, 0.22 eV higher). Near the valence band's top the fit misses one of HSE06's own levels by 45 meV.", "The highest power factor is sought among the dopings of 10¹⁷ to 10²¹ per cm³ that give the coefficient the carriers' own sign, and leave the Fermi level within 0.5 eV of the gap. At 300, 600 and 900 K it is still rising at one of those limits."], "on_the_method": {"known_error": "In our only tests with gaps over 1 eV in r²SCAN, on three oxides and TiCoSb, whose gaps reach 2.2 eV, it fell short of all 14 measured coefficients, typically by a third."}}, "run_times": {"this_property": ["r²SCAN+SOC single point with band energies, 5 runs (15 atoms, 4×4×4 k-mesh): from 13 s (bands at 6 k-points) to 25 s (bands at 76 k-points) on 16 vCPUs (AMD EPYC), summing to 94 s.", "Gaussian-process model of a hybrid's correction to the bands, 4 runs: 2 to 3 s each on 4 vCPUs (AMD EPYC), summing to 9 s.", "HSE06+SOC single point with band energies, 3 runs (15 atoms, 18 k-points, light settings): from 94 s (bands at 12 k-points) to 2.1 min (bands at 18 k-points) on 16 vCPUs (AMD EPYC), summing to 5.6 min.", "BoltzTraP2, band interpolation and Boltzmann transport (15 atoms, 15 bands, 135 irreducible k-points): 7 s on 4 vCPUs (AMD EPYC).", "BoltzTraP2, band interpolation and search for valleys (15 atoms, 15 bands, 135 irreducible k-points): 2 s on 4 vCPUs (AMD EPYC).", "Together these used 1.9 vCPU-hours."]}}